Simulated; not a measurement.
{"formula": "Sr3InAlSn2", "space_group": "Imm2", "property": "plasma frequency and Fermi velocity", "method": {"name": "r²SCAN", "program": "The DFT code and BoltzTraP2 26.3.1", "known_error": "In our tests on 28 metals, its plasma frequencies missed the measured ones by 13% in the median and were mostly too high, most of all in the magnets Fe and FeSn, at 1.7 and 2.6 times the measured."}, "notes": ["BoltzTraP2 interpolated the bands from 433 irreducible k-points. The sums over the Fermi surface are at 300 K, without spin–orbit coupling. The plasma frequency is Drude's, unscreened. All electrons are taken to have one mean free path λ, which isn't calculated. Correlations that make electrons heavier are left out."], "structure": {"cell": {"a": 4.552, "b": 5, "c": 20.284}, "sites": [["Sr", "2a", 0, 0, 0], ["Sr", "2a", 0, 0, 0.3661], ["Sr", "2b", 0, 0.5, 0.6813], ["In", "2b", 0, 0.5, 0.2448], ["Al", "2b", 0, 0.5, 0.1155], ["Sn", "2a", 0, 0, 0.5408], ["Sn", "2a", 0, 0, 0.8293]], "relaxed_in": "r²SCAN", "starting_structure": "a calculated one from the Open Quantum Materials Database"}, "values": {"plasma_frequency_eV": 2.35, "rms_fermi_velocity_1e5_m_per_s": 5.02, "resistivity_times_mean_free_path_1e-16_ohm_m2": 46.4, "lowest_plasma_frequency_eV": 1.01, "highest_plasma_frequency_eV": 2.87, "resistivity_times_mean_free_path_along_best_axis_1e-16_ohm_m2": 28.3, "resistivity_times_mean_free_path_along_worst_axis_1e-16_ohm_m2": 271}, "ground_state": {"method": "r²SCAN", "program": "dft", "energy_above_hull_meV_per_atom": 14, "magnetic_order": "none"}, "notes_on_the_results": {"notes": ["The plasma frequency is 2.87 eV along a, 2.71 along b and 1.01 along c, with a root mean square of 2.35. On their own k-mesh, these sums have 0.28 states per eV and atom at the Fermi level.", "The resistivity times λ is 28.3 × 10⁻¹⁶ Ω m² along a, 39.0 along b and 271 along c, with a harmonic mean of 46.4."]}, "run_times": {"this_property": ["r²SCAN single point with band energies (7 atoms, 200 k-points, bands at 62 k-points): 35 s on 4 vCPUs (AMD EPYC).", "r²SCAN single point with band energies, 4 runs (7 atoms, 200 k-points): from 12 s (bands at 192 k-points) to 24 s (bands at 320 k-points) on 16 vCPUs, summing to 69 s.", "BoltzTraP2, band interpolation and Boltzmann transport, 3 runs (7 atoms, 3 bands): from 3 s (62 irreducible k-points) to 4 s (433 irreducible k-points) on 4 vCPUs (AMD EPYC), summing to 10 s.", "Together these used 21 vCPU-minutes."]}}